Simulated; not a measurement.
{"formula": "Lu6Ge4O17", "space_group": "P2/c", "property": "band gap", "method": {"name": "HSE06, without phonons or spin–orbit coupling, but for the values that name the coupling", "program": "dft"}, "notes": ["The change that spin–orbit coupling makes to the gap is from HSE06 made self-consistent with it."], "structure": {"cell": {"a": 10.89, "b": 6.868, "c": 10.528, "beta": 111.58}, "sites": [["Lu", "4g", 0.073, 0.1617, 0.4266], ["Lu", "4g", 0.3304, 0.4053, 0.6946], ["Lu", "4g", 0.4515, 0.2533, 0.0256], ["Ge", "4g", 0.117, 0.3613, 0.8967], ["Ge", "4g", 0.2764, 0.0761, 0.229], ["O", "2e", 0, 0.5296, 0.25], ["O", "4g", 0.0549, 0.1558, 0.9488], ["O", "4g", 0.1286, 0.1426, 0.2482], ["O", "4g", 0.1461, 0.4477, 0.5128], ["O", "4g", 0.2573, 0.1122, 0.6119], ["O", "4g", 0.2597, 0.3239, 0.8623], ["O", "4g", 0.344, 0.2764, 0.1722], ["O", "4g", 0.4005, 0.0222, 0.3872], ["O", "4g", 0.4855, 0.4229, 0.6126]], "relaxed_in": "r²SCAN", "starting_structure": "a measured one from the Crystallography Open Database"}, "values": {"band_gap_eV": 5.38, "gap_type": "direct", "valence_top_at": "Γ", "conduction_bottom_at": "Γ", "least_direct_gap_eV": 5.38, "band_gap_with_spin_orbit_eV": 5.36, "least_direct_gap_with_spin_orbit_eV": 5.36}, "ground_state": {"method": "r²SCAN", "program": "dft", "energy_above_hull_meV_per_atom": 14, "band_gap_eV": 4.14, "magnetic_order": "none"}, "notes_on_the_results": {"on_the_method": {"known_error": "In our tests on crystals other than halides to which it gave 4 to 6 eV, HSE06 missed 14 measured band gaps by 0.4 eV on average, nearly always too narrow, and 28 edges of absorption by as much, either way."}}, "run_times": {"this_property": ["HSE06 single point with band energies, 2 runs (54 atoms, bands at 2 k-points): 51 s (9 k-points) and 74 s (12 k-points) on 32 vCPUs (AMD EPYC).", "r²SCAN+SOC single point with band energies (54 atoms, 12 k-points, with a search for the band edges over many further k-points): 98 s on 16 vCPUs (AMD EPYC).", "HSE06+SOC single point (54 atoms, 9 k-points): 4.2 min on 32 vCPUs (AMD EPYC).", "Together these used 3.8 vCPU-hours."]}}